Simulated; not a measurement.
{"formula": "RbCuZrS3", "space_group": "Cmcm", "property": "the gap in a hybrid that is tuned to an exact condition in this crystal", "method": {"name": "an optimally tuned hybrid, starting from the crystal as relaxed in r²SCAN", "program": "Our DFT code; Quantum ESPRESSO 7.5 and the patched development version 8.0dev_s227 for the tuning; Wannier90 4.0.3", "run_in": "an optimally tuned hybrid with spin–orbit coupling", "in_general": "It is a PBE-based variant of Wing et al.'s hybrid (arXiv:2012.03278). Exact exchange has a share 1/ε∞ at long range. At short range it is tuned until removing an electron from a valence Wannier function costs its level's depth. Elements beyond Ni bring spin–orbit coupling. On 16 simple solids' measured cells, ours missed measured gaps by 0.13 eV on average, 0.4 at worst, allowing for omitted zero-point motion. Quantum ESPRESSO gives the energies, Wannier90 the function, pydefect the images' term and our DFT code the bands. Our own scripts find the share and the function's level and spread, and take spin–orbit coupling and off-mesh edges from a simpler hybrid.", "caveats": ["With r²SCAN's permittivity in place of a hybrid's, this version's gaps lay 0.1 eV under the published method's on average in 16 solids, and 0.3 eV under at most."]}, "notes": ["The crystal as relaxed in r²SCAN was calculated, with no atom moved, in a hybrid based on PBE whose share of exact exchange changes smoothly with the distance between electrons, from one value to another, and is half-way at 1.3 Å. That distance, set by a range parameter of 0.2 per bohr, is held fixed. Quantum ESPRESSO and Wannier90 tuned the share, and our DFT code gave the bands."], "caution": "Some of these results are doubtful; see the notes after them.", "structure": {"cell": {"a": 3.767, "b": 14.742, "c": 9.83}, "sites": [["Rb", "4c", 0, 0.2571, 0.25], ["Cu", "4c", 0, 0.5345, 0.25], ["Zr", "4a", 0, 0, 0], ["S", "4c", 0, 0.9416, 0.25], ["S", "8f", 0, 0.3841, 0.553]], "relaxed_in": "r²SCAN", "starting_structure": "a calculated one from the Alexandria database"}, "values": {"band_gap_by_the_optimally_tuned_hybrid_in_eV": 1.84, "excess_of_the_least_direct_gap_over_the_band_gap_by_the_optimally_tuned_hybrid_in_eV": 0, "tuned_share_of_exact_exchange_at_short_range_in_%": 28.2, "spread_of_the_Wannier_function_that_it's_tuned_on_in_Å²": 2.4}, "notes_on_the_results": {"notes": ["At long range the share is 14.4%, the inverse of the electronic permittivity, which by perturbation theory in r²SCAN is 6.92, the mean of the principal values 4.19, 8.19 and 8.39. One share is a rough description of screening that differs so much by direction.", "The share at short range was tuned on a Wannier function of the topmost isolated valence bands (14 per formula unit). Of the functions nearest to S, which make up 71% of the levels near the valence top, it had the highest mean level in a first trial. Its centre is at S, and its spread is 2.40 Å².", "In exact theory, taking an electron out of the highest filled level costs just that level's depth. A solid's bands are too spread out to show whether a hybrid obeys this, so it is asked of the function. In a cell of 60 atoms, with 0.28 eV added for the hole's periodic images, taking the electron out cost 0.04 eV more than the depth at a share of 26%, and 0.04 eV less than the depth at a share of 30%. A straight line through those gives the tuned share, 28.2%. An error of a tenth in the images' term would move that by 1.4 points.", "Band gap in the tuned hybrid, with spin–orbit coupling: 1.84 eV, direct, at Γ. Without the coupling the band gap is the same. The change that the coupling makes was found on a coarser k-mesh."]}, "run_times": {"this_calculation": ["Our DFT code, r²SCAN DFPT permittivity and Born charges with their ground state (12 atoms, 120 k-points, 450-point k-mesh for the density and further k-points of its own for the field's response): 2.0 min on 16 vCPUs (Intel Xeon).", "pydefect, image-charge correction: 2 s on 4 vCPUs (AMD EPYC).", "Our DFT code, PBE-based global hybrid single point, 2 runs (12 atoms): 59 s (20 k-points) and 2.2 min (81 k-points) on 16 vCPUs (Intel Xeon).", "Our DFT code, PBE-based global hybrid single point with band energies, 2 runs (12 atoms): 90 s (20 k-points, bands at 4 k-points) and 3.9 min (81 k-points, bands at 5 k-points) on 16 vCPUs (Intel Xeon).", "Our DFT code, range-separated hybrid single point, 2 runs (12 atoms): 62 s (20 k-points) and 2.6 min (81 k-points) on 16 vCPUs (Intel Xeon).", "Our DFT code, r²SCAN+SOC single point with band energies (12 atoms, 81 k-points, with a search for the band edges over many further k-points): 10 s on 16 vCPUs (AMD EPYC).", "Our DFT code, PBE-based global hybrid+SOC single point (12 atoms, 20 k-points): 7.8 min on 16 vCPUs (Intel Xeon)."]}}